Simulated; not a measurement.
{"formula": "AlVO4", "space_group": "Cmcm", "property": "lattice thermal conductivity", "of": {"temperature_K": 300}, "method": {"name": "the phonons' Boltzmann equation with three-phonon, four-phonon and isotope scattering, and wave-like tunnelling between branches, on forces from r²SCAN", "program": "The DFT code, phono3py 4.13 and FourPhonon 1.3, with our own scripts for the force constants", "known_error": "In our test of r²SCAN near 300 K on 44 crystals that are bonded in three dimensions, it lay typically 13% above single crystals' measured values and 50% above polycrystals', and one in ten was off by a factor of 2."}, "notes": ["The conductivity is a mean over directions, for the perfect lattice as it is at 0 K, whether or not that survives to this temperature.", "The force constants were fitted to the forces in 118 randomly displaced supercells, with Born charges found by perturbation theory with r²SCAN.", "The strongest bonds set the cubic forces' share, which says little of a loosely held atom.", "The carriers' medians are weighted by the heat that each mode carries, and that of the free path needn't be the product of the other two. These medians follow whichever modes still carry the heat, so more scattering can raise them.", "Branches are counted from the lowest at each wavevector.", "The phonons' mesh has 810 wavevectors, and a listed mode's share of the heat is that of all its equivalent wavevectors together. The modes nearest Γ also stand for the longer waves that the mesh misses, so their shares, and those of the lowest frequencies, depend on the mesh.", "Tunnelling between branches is in the conductivity, and is left out of the shares of the heat and of the medians.", "The grains' walls are taken to scatter every phonon. The values by axis within one grain include tunnelling.", "The crystal is taken as perfectly ordered, and any mixing of its elements on one kind of site, as in a solid solution, would usually lower the conductivity, and greatly if their masses differ widely.", "An element's sites are numbered in the order in which the structure lists them.", "Wavevectors q are in the reciprocal axes of the conventional cell.", "The remaining notes are on the crystal's structure and ground state.", "In our tests on thirteen oxides of pentavalent V, the gap in r²SCAN was from 13% narrower than the measured one to 30% wider, and more often wider."], "caution": "The crystal's structure or ground state is in some doubt; see the notes after the results.", "structure": {"cell": {"a": 5.497, "b": 8.067, "c": 5.822}, "sites": [["Al", "4a", 0, 0, 0], ["V", "4c", 0, 0.3578, 0.25], ["O", "8f", 0, 0.2334, 0.0257], ["O", "8g", 0.2286, 0.9807, 0.25]], "relaxed_in": "r²SCAN", "starting_structure": "a calculated one from the Alexandria database"}, "values": {"conductivity_W_per_m_K": 22, "conductivity_by_axis_W_per_m_K": {"a": 25, "b": 22, "c": 20}, "isotopically_pure_conductivity_W_per_m_K": 22, "conductivity_in_100_nm_grains_W_per_m_K": 14, "conductivity_by_axis_within_one_100_nm_grain_W_per_m_K": {"a": 15, "b": 13, "c": 14}, "frequency_below_which_heat_is_carried_in_100_nm_grains_cm-1": {"50%": 150, "90%": 344}, "percent_of_heat_by_the_lowest_three_branches_in_100_nm_grains": 59, "lattice_thermal_diffusivity_mm2_per_s": 8.5, "isochoric_heat_capacity_MJ_per_m3_K": 2.62, "heat_carriers": {"median_free_path_nm": 46, "median_speed_km_per_s": 4.2, "median_lifetime_ps": 10.0, "percent_of_heat_capacity_that_carries_half_the_heat": 2.0}, "frequency_below_which_heat_is_carried_cm-1": {"50%": 119, "90%": 306}, "percent_of_heat_by_frequency_cm-1": {"0 to 50": 14, "50 to 100": 28, "100 to 150": 23, "150 to 200": 12, "200 to 250": 6, "250 to 300": 5, "300 to 350": 5, "350 to 400": 3, "over 400": 3}, "percent_of_heat_by_branch": {"1": 25, "2": 23, "3": 24, "4": 4, "5": 3, "6": 4, "7 to 36": 17}, "modes_that_carry_the_most_heat": [{"branch": 3, "at": "q = (1/9, 0, 0)", "equivalent_wavevectors": 2, "frequency_cm-1": 61, "speed_km_per_s": 8.8, "lifetime_ps": 60, "percent_of_heat": 2.9}, {"branch": 3, "at": "q = (1/9, 1/5, 0)", "equivalent_wavevectors": 4, "frequency_cm-1": 85, "speed_km_per_s": 8.0, "lifetime_ps": 28, "percent_of_heat": 2.2}, {"branch": 1, "at": "q = (1/9, 0, 0)", "equivalent_wavevectors": 2, "frequency_cm-1": 28, "speed_km_per_s": 4.2, "lifetime_ps": 180, "percent_of_heat": 2.0}, {"branch": 3, "at": "q = (0, 1/5, 0)", "equivalent_wavevectors": 2, "frequency_cm-1": 58, "speed_km_per_s": 7.0, "lifetime_ps": 49, "percent_of_heat": 1.9}, {"branch": 3, "at": "q = (1/9, 1/5, 1/9)", "equivalent_wavevectors": 8, "frequency_cm-1": 95, "speed_km_per_s": 7.4, "lifetime_ps": 15, "percent_of_heat": 1.7}, {"branch": 1, "at": "q = (0, 1/5, 0)", "equivalent_wavevectors": 2, "frequency_cm-1": 35, "speed_km_per_s": 4.2, "lifetime_ps": 120, "percent_of_heat": 1.7}, {"branch": 2, "at": "q = (1/9, 1/5, 1/9)", "equivalent_wavevectors": 8, "frequency_cm-1": 61, "speed_km_per_s": 4.9, "lifetime_ps": 30, "percent_of_heat": 1.5}, {"branch": 3, "at": "q = (1/9, 0, 1/9)", "equivalent_wavevectors": 4, "frequency_cm-1": 73, "speed_km_per_s": 7.9, "lifetime_ps": 21, "percent_of_heat": 1.4}], "heat_capacity_weighted_anharmonic_linewidth_percent_of_frequency": 0.94, "cubic_forces_at_classical_thermal_displacements_percent_of_harmonic": 13, "four_phonon_percent_of_heat_carrying_phonons_scattering": 3, "tunnelling_percent_of_conductivity": 2}, "ground_state": {"method": "r²SCAN", "program": "dft", "energy_above_hull_meV_per_atom": 21, "magnetic_order": "none"}, "notes_on_the_results": {"notes": ["The conductivity would be 3% higher without four-phonon scattering, and unchanged in the relaxation-time approximation.", "Our own correction for the longest sound waves, which phono3py's mesh samples poorly, gives 10% of the conductivity.", "By the fitted force constants, the lowest optical mode at Γ is 189 cm⁻¹, moving the atoms mostly along c, with 51% of its kinetic energy on O (50% on O1) and 49% on V; and the lowest mode of the waves that double the cell, at q = (1/2, 1/2, 0), is 111 cm⁻¹, moving the atoms mostly along b, with 44% of its kinetic energy on O (25% on O1 and 19% on O2), 35% on V and 21% on Al. A mode can be low because its atoms are heavy, so these shares needn't show which atom is held most loosely.", "A separate calculation of its harmonic spectrum, by frozen waves, found no imaginary mode at its own wavevectors.", "The remaining notes are on the crystal's structure and ground state.", "The crystal lies 21 meV per atom above another structure of this formula, one from the Materials Project in space group P-1."]}, "run_times": {"this_property": ["Drawing of randomly displaced supercells: 2 s on 4 vCPUs (AMD EPYC).", "r²SCAN single point, 42 runs: from 7 s to 12 s (both of those: 60 atoms, 9 k-points) on 16 vCPUs, summing to 6.7 min.", "r²SCAN single point, 80 runs: from 11 s (36 atoms, 9 k-points) to 27 s (60 atoms, 6 k-points) on 4 vCPUs (AMD EPYC), summing to 24 min.", "r²SCAN DFPT permittivity and Born charges with their ground state (12 atoms, 72 k-points, further k-points of its own for the field's response): 7 s on 16 vCPUs (Intel Xeon).", "phono3py and FourPhonon, phonon Boltzmann transport with three-phonon scattering and randomly sampled four-phonon processes, after a fit of force constants to given forces (12 atoms, 810 three-phonon q-points): 4.8 min on 16 vCPUs (AMD EPYC).", "Together these used 4.7 vCPU-hours."]}}